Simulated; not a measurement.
{"formula": "Mg4AuIn2", "space_group": "I4/mmm", "property": "electron–phonon coupling and superconductivity", "method": {"name": "Harmonic phonons and their coupling to the electrons by linear response in r²SCAN, without spin–orbit coupling, and then the isotropic Eliashberg equations, with an assumed μ* of 0.13, the conventional value (arXiv:cond-mat/9604124), which we take at the phonons' root mean square energy", "program": "dft", "known_error": "In our tests on 39 superconductors it gave 0.3 to 5.5 times the measured transition temperature, and typically 1.3 times, on 20 its λ was typically 1.5 times the value inferred from experiment, and a few metals that hardly superconduct, or don't, got transitions of up to 12 K."}, "notes": ["The mesh of phonons stands for a supercell 12 Å wide. The electrons' smearing of 0.4 eV, with which the phonons were calculated, can hide a weak charge-density wave. For the sums over the Fermi surface, the phonons and their coupling were interpolated onto a much denser mesh.", "Spin–orbit coupling is left out, which may matter with Au.", "A transition temperature of zero means that none was found down to 0.1 K."], "caution": "Some of these results are doubtful; see the notes after them.", "values": {"electron_phonon_coupling_lambda": 0.34, "lambda_by_the_element_that_moves": {"Mg": 0.14, "Au": 0.07, "In": 0.13}, "three_lowest_branches_share_of_lambda_percent": 25, "most_strongly_coupled_share_of_the_zone_that_gives_half_of_lambda_percent": 44, "superconducting_temperature_K": 0.0, "superconducting_temperature_at_other_mu_star_K": {"0.10": 0.16, "0.16": 0}, "superconducting_temperature_anisotropic_K": 0.0, "sommerfeld_coefficient_with_phonon_enhancement_mJ_per_K2_per_mol_of_formula_units": 6.6, "states_of_both_spins_at_fermi_level_per_eV_per_atom": 0.3, "plasma_energy_eV": 6.9, "root_mean_square_fermi_speed_1e6_m_per_s": 1.17, "coupling_weighted_logarithmic_mean_phonon_energy_meV": 12, "coupling_weighted_root_mean_square_phonon_energy_meV": 16, "lambda_times_mean_square_phonon_energy_meV2": 90, "phonon_energy_below_which_half_of_lambda_lies_meV": 10, "highest_phonon_energy_meV": 35}, "structure": {"cell": {"a": 4.58, "c": 14.794}, "sites": [["Mg", "8g", 0, 0.5, 0.1034], ["Au", "2a", 0, 0, 0], ["In", "4e", 0, 0, 0.2524]], "relaxed_in": "r²SCAN", "starting_structure": "a calculated one from the Alexandria database"}, "ground_state": {"method": "r²SCAN", "program": "dft", "energy_above_hull_meV_per_atom": 9, "magnetic_order": "none"}, "notes_on_the_results": {"notes": ["With an eighth of the points on the mesh for the Fermi surface, λ comes out within 1%. The full mesh's density of states is within 3% of the converged one. The phonons' own mesh wasn't refined. The phonons were calculated directly at none of the wavevectors that would double the primitive cell, so an instability there could be missed."]}, "run_times": {"this_property": ["r²SCAN single point, 2 runs (7 atoms): 7 s (75 k-points) and 13 s (576 k-points) on 4 vCPUs (Intel Xeon).", "r²SCAN relaxation (7 atoms, 243 k-points, 8 steps): 26 s on 4 vCPUs (Intel Xeon).", "r²SCAN relaxation (7 atoms, 576 k-points, 7 steps): 11 s on 16 vCPUs (Intel Xeon).", "r²SCAN DFPT electron–phonon coupling with its ground state, Boltzmann resistivity and Eliashberg equations (7 atoms, 243 k-points, 9-point q-mesh, 4,608-point fine k- and q-mesh): 23 min on 60 vCPUs (Intel Xeon).", "Together these used 23 vCPU-hours."]}}